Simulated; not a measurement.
{"formula": "BaZr(BO3)2", "space_group": "R-3c", "property": "Raman spectrum", "method": {"name": "harmonic modes at Γ, from force constants, Born charges and Raman tensors by perturbation theory in r²SCAN, with Placzek's formula for a powder's areas at 532 nm and 300 K, off resonance", "program": "The DFT code, with our own scripts for the modes, their symmetries and their areas", "known_error": "In our tests on 40 insulators, half of 110 measured Raman lines were met within 1.4%, and nine in ten within 7%; the line of largest area was the one that is measured strongest in 8 of 10 crystals (whose spectra we took from memory), and no efficiency was set against a measured one."}, "notes": ["Strongest means of largest area. Widths aren't calculated, and a narrow line may stand taller.", "Only a few kinds of bond are examined in naming a mode's motion, so it may also stretch others.", "The remaining notes are on the crystal's structure and ground state.", "The gap in r²SCAN is typically 20 to 30% too narrow, by our tests."], "caution": "Some of these results are doubtful; see the notes after them.", "structure": {"cell": {"a": 5.173, "c": 34.048}, "sites": [["Ba", "6a", 0, 0, 0.25], ["Zr", "6b", 0, 0, 0], ["B", "12c", 0, 0, 0.1309], ["O", "36f", 0.0347, 0.459, 0.2968]], "relaxed_in": "r²SCAN", "starting_structure": "a measured one from the Crystallography Open Database"}, "values": {"lines_allowed_by_symmetry": 13, "strongest_line_cm-1": 368, "strongest_line_percent_of_area": 24, "strongest_line_efficiency_1e-9_per_cm_per_sr": 61, "total_efficiency_1e-9_per_cm_per_sr": 260, "lines": [{"frequency_cm-1": 61, "symmetry": "Eg", "area_percent_of_strongest": 6, "kinetic_energy_and_motion": "Ba 70%, O 27%"}, {"frequency_cm-1": 115, "symmetry": "Eg", "area_percent_of_strongest": 18, "kinetic_energy_and_motion": "O 68%, Ba 27%"}, {"frequency_cm-1": 140, "symmetry": "Eg", "area_percent_of_strongest": 60, "kinetic_energy_and_motion": "O 87%; shifts BO₃ groups"}, {"frequency_cm-1": 154, "symmetry": "A1g", "area_percent_of_strongest": 3, "kinetic_energy_and_motion": "O 97%; turns BO₃ groups"}, {"frequency_cm-1": 348, "symmetry": "Eg", "area_percent_of_strongest": 32, "kinetic_energy_and_motion": "O 94%"}, {"frequency_cm-1": 368, "symmetry": "Eg", "area_percent_of_strongest": 100, "kinetic_energy_and_motion": "O 96%; turns BO₃ groups"}, {"frequency_cm-1": 381, "symmetry": "A1g", "area_percent_of_strongest": 81, "kinetic_energy_and_motion": "O 75%, B 25%; shifts BO₃ groups"}, {"frequency_cm-1": 621, "symmetry": "Eg", "area_percent_of_strongest": 7, "kinetic_energy_and_motion": "O 88%; bends BO₃ groups"}, {"frequency_cm-1": 624, "symmetry": "Eg", "area_percent_of_strongest": 10, "kinetic_energy_and_motion": "O 88%; bends BO₃ groups"}, {"frequency_cm-1": 741, "symmetry": "A1g", "area_percent_of_strongest": "<1", "kinetic_energy_and_motion": "B 72%, O 28%; bends BO₃ groups"}, {"frequency_cm-1": 1020, "symmetry": "A1g", "area_percent_of_strongest": 2, "kinetic_energy_and_motion": "O 100%; stretches B–O symmetrically"}, {"frequency_cm-1": 1244, "symmetry": "Eg", "area_percent_of_strongest": 11, "kinetic_energy_and_motion": "B 74%, O 26%; stretches B–O antisymmetrically"}, {"frequency_cm-1": 1253, "symmetry": "Eg", "area_percent_of_strongest": 91, "kinetic_energy_and_motion": "B 74%, O 26%; stretches B–O antisymmetrically"}], "optical_modes_by_where_symmetry_allows_them": {"Raman": "4A1g + 9Eg", "infrared": "5A2u + 10Eu", "neither Raman nor infrared": "5A1u + 5A2g"}, "mean_electronic_permittivity": 3.28}, "ground_state": {"method": "r²SCAN", "program": "dft", "energy_above_hull_meV_per_atom": 0, "magnetic_order": "none"}, "notes_on_the_results": {"notes": ["The line at 1253 cm⁻¹ is 91% as strong as the strongest, so a small error could make them change places.", "A separate calculation of its harmonic spectrum, by frozen waves, found no imaginary mode at its own wavevectors."]}, "run_times": {"this_property": ["r²SCAN DFPT Γ-point phonons, permittivity and Born charges with their ground state (20 atoms, 49 k-points, further k-points of its own for the field's response): 43 s on 4 vCPUs (AMD EPYC 9R05).", "r²SCAN DFPT Raman tensors and χ⁽²⁾ with their ground state (20 atoms, 3×3×3 k-mesh, 4×4×4 k-mesh for the density and further k-points of its own for the field's response): 19 s on 16 vCPUs (AMD EPYC).", "Together these used 7.9 vCPU-minutes."]}}